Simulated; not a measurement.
{"formula": "C10H10AuN2O2S8", "space_group": "P2_1/c", "property": "plasma frequency and Fermi velocity", "method": {"name": "r²SCAN+rVV10", "program": "The DFT code and BoltzTraP2 26.3.1", "known_error": "In our tests on 28 metals, its plasma frequencies missed the measured ones by 13% in the median and were mostly too high, most of all in the magnets Fe and FeSn, at 1.7 and 2.6 times the measured."}, "notes": ["BoltzTraP2 interpolated the bands from 195 irreducible k-points. The sums over the Fermi surface are at 300 K, without spin–orbit coupling. The plasma frequency is Drude's, unscreened. All electrons are taken to have one mean free path λ, which isn't calculated. Correlations that make electrons heavier are left out."], "caution": "Some of these results are doubtful; see the notes after them.", "structure": {"cell": {"a": 14.253, "b": 4.019, "c": 14.482, "beta": 93.65}, "sites": [["N", "4e", 0.2716, 0.1567, 0.1682], ["H", "4e", 0.3039, -0.022, 0.5742], ["H", "4e", 0.3649, 0.0697, 0.9537], ["H", "4e", 0.3751, -0.0166, 0.68], ["H", "4e", 0.4557, 0.0117, 0.1314], ["H", "4e", 0.4655, 0.1609, 0.5517], ["Au", "2a", 0, 0, 0], ["C", "4e", 0.126, 0.5804, 0.6825], ["C", "4e", 0.1849, 0.0823, 0.1252], ["C", "4e", 0.285, 0.0484, 0.2574], ["C", "4e", 0.3415, 0.1372, 0.6251], ["C", "4e", 0.4162, 0.1628, 0.0796], ["O", "4e", 0.3779, 0.5554, 0.5105], ["S", "4e", 0.0114, 0.6816, 0.6533], ["S", "4e", 0.1556, 0.1818, 0.0115], ["S", "4e", 0.1831, 0.6498, 0.79], ["S", "4e", 0.382, 0.0851, 0.3255]], "relaxed_in": "r²SCAN+rVV10", "starting_structure": "a measured one from the Crystallography Open Database"}, "values": {"plasma_frequency_eV": 0.62, "rms_fermi_velocity_1e5_m_per_s": 1.23, "resistivity_times_mean_free_path_1e-16_ohm_m2": 161, "lowest_plasma_frequency_eV": 0.1, "highest_plasma_frequency_eV": 0.99, "resistivity_times_mean_free_path_along_best_axis_1e-16_ohm_m2": 63.3, "resistivity_times_mean_free_path_along_worst_axis_1e-16_ohm_m2": null}, "ground_state": {"method": "r²SCAN+rVV10", "program": "dft", "energy_above_hull_meV_per_atom": 221, "magnetic_order": "none"}, "notes_on_the_results": {"notes": ["The plasma frequency is 0.99 eV along b, 0.40 normal to the ab plane and 0.10 along a, with a root mean square of 0.62. On their own k-mesh, these sums have 0.12 states per eV and atom at the Fermi level.", "The resistivity times λ is 63.3 × 10⁻¹⁶ Ω m² along b, 369 normal to the ab plane and 6200 along a, with a harmonic mean of 161. A product of over 999 isn't given as a value, since it is only rough, and the k-mesh's noise can make it far too low.", "A plasma frequency under 0.2 eV may be mostly the k-mesh's noise.", "The remaining notes are on the crystal's structure and ground state.", "The ground state's Fermi level lies about 0.3 eV below a gap of about 0.4 eV, with 2 holes between them for every 66 atoms."]}, "run_times": {"this_property": ["r²SCAN+rVV10 single point with band energies, 5 runs (66 atoms, 60 k-points): from 42 s (bands at 35 k-points) to 3.7 min (bands at 80 k-points) on 16 vCPUs, summing to 10 min.", "BoltzTraP2, band interpolation and Boltzmann transport, 3 runs (66 atoms, 4 bands): from 2 s (35 irreducible k-points) to 2 s (195 irreducible k-points) on 4 vCPUs (AMD EPYC), summing to 6 s.", "Together these used 2.7 vCPU-hours."]}}